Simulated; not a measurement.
{"formula": "CaNiCoF6", "space_group": "P4_2nm", "property": "infrared spectrum", "method": {"name": "r²SCAN+U (U = 2.4 eV on Ni and 2.3 eV on Co), from the harmonic vibrations at Γ and the Born charges, with those charges from Berry phases, and with the electronic permittivity in HSE06", "program": "dft", "known_error": "In our tests of r²SCAN on 200 measured infrared and Raman lines of 41 crystals, half of the frequencies were within 1.6% and nine in ten within 7%, soft ones worst, but no intensity was compared with a measurement; none of those tests was on a magnet."}, "notes": ["In our tests HSE06's electronic permittivity was 5% below the measured one in MnO, and 7 to 25% below PBEsol+U's in four oxides.", "By symmetry, the optical modes are 3B1 + 9B2, seen in Raman spectra alone; 8A1 + 14E, seen in both Raman and infrared spectra; and 3A2, seen in neither.", "Only a few kinds of bond are examined in naming a mode's motion, so it may also stretch others.", "The lines are at their harmonic, transverse frequencies. Stability away from Γ wasn't calculated. Intensities are areas, averaged over directions and for a mole of the formula as it's written. A relative one has the largest as 100, and is null where symmetry forbids the line. Brackets give the direction of the field that is absorbed. Only the main shares of the kinetic energy are given.", "The remaining notes are on the crystal's structure and ground state.", "In our tests on five chlorides and bromides, the gap in r²SCAN with a U was up to 1.5 eV too narrow. We have tested no fluoride, whose gap may be several eV too narrow.", "r²SCAN+U can choose the wrong magnetic order, or give one to a crystal that really has none."], "caution": "Some of these results are doubtful; see the notes after them.", "values": {"infrared_active_lines": 22, "strongest_line_cm-1": 406, "its_intensity_km_per_mol": 796, "total_intensity_km_per_mol": 2178, "highest_polar_longitudinal_frequency_cm-1": 532, "lines": [{"frequency_cm-1": 37, "symmetry": "B1", "relative_intensity": null, "raman_active": true, "kinetic_energy": "F 100%"}, {"frequency_cm-1": 82, "symmetry": "A2", "relative_intensity": null, "raman_active": false, "kinetic_energy": "F 100%"}, {"frequency_cm-1": 83, "symmetry": "E (⊥ c)", "relative_intensity": 0, "raman_active": true, "kinetic_energy": "Ca 50%, F 30%, Co 15%"}, {"frequency_cm-1": 102, "symmetry": "E (⊥ c)", "relative_intensity": 0, "raman_active": true, "kinetic_energy": "F 40%, Ni 33%, Co 26%"}, {"frequency_cm-1": 128, "symmetry": "E (⊥ c)", "relative_intensity": 8, "raman_active": true, "kinetic_energy": "F 79%"}, {"frequency_cm-1": 131, "symmetry": "A2", "relative_intensity": null, "raman_active": false, "kinetic_energy": "F 100%"}, {"frequency_cm-1": 143, "symmetry": "B2", "relative_intensity": null, "raman_active": true, "kinetic_energy": "Co 28%, F 27%, Ni 24%"}, {"frequency_cm-1": 160, "symmetry": "B1", "relative_intensity": null, "raman_active": true, "kinetic_energy": "F 100%"}, {"frequency_cm-1": 171, "symmetry": "E (⊥ c)", "relative_intensity": 13, "raman_active": true, "kinetic_energy": "F 69%, Co 20%"}, {"frequency_cm-1": 190, "symmetry": "E (⊥ c)", "relative_intensity": 17, "raman_active": true, "kinetic_energy": "F 78%"}, {"frequency_cm-1": 205, "symmetry": "B2", "relative_intensity": null, "raman_active": true, "kinetic_energy": "Ni 39%, F 33%, Co 28%"}, {"frequency_cm-1": 219, "symmetry": "B2", "relative_intensity": null, "raman_active": true, "kinetic_energy": "F 40%, Ca 38%"}, {"frequency_cm-1": 221, "symmetry": "E (⊥ c)", "relative_intensity": 1, "raman_active": true, "kinetic_energy": "Co 54%, F 26%, Ca 17%"}, {"frequency_cm-1": 228, "symmetry": "B1", "relative_intensity": null, "raman_active": true, "kinetic_energy": "F 100%"}, {"frequency_cm-1": 234, "symmetry": "E (⊥ c)", "relative_intensity": 2, "raman_active": true, "kinetic_energy": "Ni 49%, F 35%"}, {"frequency_cm-1": 235, "symmetry": "A2", "relative_intensity": null, "raman_active": false, "kinetic_energy": "F 100%"}, {"frequency_cm-1": 257, "symmetry": "A1 (∥ c)", "relative_intensity": 2, "raman_active": true, "kinetic_energy": "Ca 50%, F 27%, Co 18%"}, {"frequency_cm-1": 264, "symmetry": "A1 (∥ c)", "relative_intensity": 0, "raman_active": true, "kinetic_energy": "Ni 50%, Co 38%"}, {"frequency_cm-1": 268, "symmetry": "E (⊥ c)", "relative_intensity": 0, "raman_active": true, "kinetic_energy": "F 91%"}, {"frequency_cm-1": 281, "symmetry": "E (⊥ c)", "relative_intensity": 3, "raman_active": true, "kinetic_energy": "Ni 35%, Co 31%, Ca 23%"}, {"frequency_cm-1": 317, "symmetry": "E (⊥ c)", "relative_intensity": 2, "raman_active": true, "kinetic_energy": "F 86%", "motion": "stretches Co–F"}, {"frequency_cm-1": 320, "symmetry": "E (⊥ c)", "relative_intensity": 1, "raman_active": true, "kinetic_energy": "F 78%"}, {"frequency_cm-1": 333, "symmetry": "A1 (∥ c)", "relative_intensity": 4, "raman_active": true, "kinetic_energy": "F 90%", "motion": "stretches Ni–F and Co–F"}, {"frequency_cm-1": 334, "symmetry": "B2", "relative_intensity": null, "raman_active": true, "kinetic_energy": "F 99%", "motion": "stretches Co–F and Ni–F"}, {"frequency_cm-1": 337, "symmetry": "A1 (∥ c)", "relative_intensity": 81, "raman_active": true, "kinetic_energy": "F 62%, Co 20%", "motion": "stretches Co–F"}, {"frequency_cm-1": 363, "symmetry": "B2", "relative_intensity": null, "raman_active": true, "kinetic_energy": "F 74%"}, {"frequency_cm-1": 367, "symmetry": "A1 (∥ c)", "relative_intensity": 8, "raman_active": true, "kinetic_energy": "F 76%, Ca 24%"}, {"frequency_cm-1": 376, "symmetry": "A1 (∥ c)", "relative_intensity": 0, "raman_active": true, "kinetic_energy": "F 98%"}, {"frequency_cm-1": 379, "symmetry": "E (⊥ c)", "relative_intensity": 10, "raman_active": true, "kinetic_energy": "F 82%", "motion": "stretches Co–F"}, {"frequency_cm-1": 386, "symmetry": "E (⊥ c)", "relative_intensity": 20, "raman_active": true, "kinetic_energy": "F 80%", "motion": "stretches Ni–F"}, {"frequency_cm-1": 404, "symmetry": "B2", "relative_intensity": null, "raman_active": true, "kinetic_energy": "F 89%"}, {"frequency_cm-1": 406, "symmetry": "E (⊥ c)", "relative_intensity": 100, "raman_active": true, "kinetic_energy": "F 74%, Ca 19%"}, {"frequency_cm-1": 469, "symmetry": "A1 (∥ c)", "relative_intensity": 0, "raman_active": true, "kinetic_energy": "F 97%", "motion": "stretches Co–F and Ni–F"}, {"frequency_cm-1": 471, "symmetry": "B2", "relative_intensity": null, "raman_active": true, "kinetic_energy": "F 78%", "motion": "stretches Co–F and Ni–F"}, {"frequency_cm-1": 483, "symmetry": "B2", "relative_intensity": null, "raman_active": true, "kinetic_energy": "F 62%, Ca 28%"}, {"frequency_cm-1": 490, "symmetry": "A1 (∥ c)", "relative_intensity": 0, "raman_active": true, "kinetic_energy": "F 98%"}, {"frequency_cm-1": 506, "symmetry": "B2", "relative_intensity": null, "raman_active": true, "kinetic_energy": "F 97%", "motion": "stretches Ni–F"}]}, "structure": {"cell": {"a": 4.86, "c": 9.736}, "sites": [["Ca", "2a", 0, 0, 0], ["Ni", "2a", 0, 0, 0.3329], ["Co", "2a", 0, 0, 0.6681], ["F", "4c", 0.1794, 0.1794, 0.4978], ["F", "4c", 0.2036, 0.2036, 0.1806], ["F", "4c", 0.2072, 0.2072, 0.8228]], "relaxed_in": "r²SCAN+U (U = 2.4 eV on Ni and 2.3 eV on Co)", "starting_structure": "a calculated one from the Alexandria database"}, "ground_state": {"method": "r²SCAN+U", "program": "dft", "energy_above_hull_meV_per_atom": 45, "magnetic_order": "ferrimagnetic"}, "notes_on_the_results": {"notes": ["The second strongest line, at 337 cm⁻¹, is 81% as strong as the strongest, so a small error could make them change places.", "The Born charges, as means over directions and each element's atoms, are 2.41 for Ca, 2.13 for Ni, 2.20 for Co and −1.12 for F. A line's dipole needn't follow from the mean Born charges, since their principal values run from −1.61 to −0.66 for F."]}, "run_times": {"this_property": ["r²SCAN+U finite-difference Γ-point phonons with their ground state (18 atoms, 75 k-points, spin-polarised): 5.6 min on 16 vCPUs (Intel Xeon).", "r²SCAN+U single point with Berry-phase polarisation, 7 runs (18 atoms, 75 k-points, spin-polarised): 21 to 32 s each on 4 vCPUs (AMD EPYC), summing to 3.5 min.", "r²SCAN+U single point with Berry-phase polarisation, 15 runs (18 atoms, 75 k-points, spin-polarised): 12 to 64 s each on 16 vCPUs, summing to 7.5 min.", "HSE06 single point (18 atoms, 18 k-points, spin-polarised): 70 s on 16 vCPUs (AMD EPYC).", "HSE06 DFPT permittivity and Born charges with their ground state (18 atoms, 18 k-points, further k-points of its own for the field's response, spin-polarised): 3.2 min on 16 vCPUs (AMD EPYC).", "Together these used 4.9 vCPU-hours."]}}